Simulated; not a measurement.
{"formula": "NiRh2Ir3", "space_group": "C2/c", "property": "electric field gradients and quadrupole couplings", "method": {"name": "r²SCAN", "program": "our DFT code", "known_error": "These runs use our DFT code's usual PAW data, as the ground state did."}, "notes": ["The gradients are for atoms at rest. Vzz is the tensor's principal value of largest size. A coupling is the size of eQVzz/h, for the isotope's tabulated quadrupole moment Q (Stone, IAEA, INDC(NDS)-0833, 2021). A site's number counts its element's sites in the structure's order.", "Spin–orbit coupling is left out, which can move the gradients at and beside Ir. In our tests it moved some heavy elements' by next to nothing, and Bi's in Bi₂Se₃ by over half.", "The gradients are those of the magnetic state, whose order, uneven filling of the orbitals or slight distortion can give a site a gradient or an asymmetry that the structure's symmetry forbids. Where it makes a site's atoms differ, the largest is given. An NQR line leaves out the hyperfine field of that order, which would split it.", "The remaining notes are on the crystal's structure and ground state.", "r²SCAN can give a metal moments that are too large, or that the real one lacks, and can choose the wrong order."], "caution": "Some of these results are doubtful; see the notes after them.", "structure": {"cell": {"a": 13.111, "b": 5.349, "c": 4.641, "beta": 90.07}, "sites": [["Ni", "4e", 0, 0.1206, 0.25], ["Rh", "8f", 0.1648, 0.1243, 0.9174], ["Ir", "4e", 0, 0.6201, 0.25], ["Ir", "8f", 0.1652, 0.374, 0.4189]], "relaxed_in": "r²SCAN", "starting_structure": "a calculated one from the Alexandria database"}, "values": {"sites": {"Ni": {"Vzz_1e21_V_per_m2": 1.02, "asymmetry": 0.29, "isotope": "61Ni", "quadrupole_coupling_size_MHz": 4.01, "highest_NQR_line_MHz": 2.03}, "Rh": {"Vzz_1e21_V_per_m2": 1.15, "asymmetry": 0.33}, "Ir1": {"Vzz_1e21_V_per_m2": 4.55, "asymmetry": 0.57, "Vzz_axis": "along c", "isotope": "191Ir", "quadrupole_coupling_size_MHz": 89.8, "highest_NQR_line_MHz": 47.2}, "Ir2": {"Vzz_1e21_V_per_m2": -2.38, "asymmetry": 0.47, "Vzz_axis": "at 26° to its shortest bond (to Ir)", "isotope": "191Ir", "quadrupole_coupling_size_MHz": 47.0, "highest_NQR_line_MHz": 24.4}}}, "ground_state": {"method": "r²SCAN", "program": "our DFT code", "energy_above_hull_meV_per_atom": 38, "magnetic_order": "ferromagnetic", "kind_of_order_is_decided_in_this_method": false}, "notes_on_the_results": {"notes": ["By Löwdin's projections in our DFT code, Ir1's d orbitals hold 7.86 electrons, and dxy + dx²−y² − (dxz + dyz)/2 − dz² is +0.05, with z along the axis of Vzz; Ir2's d orbitals hold 7.86 electrons, and dxy + dx²−y² − (dxz + dyz)/2 − dz² is +0.01, with z along the axis of Vzz. These counts move charge from anions to cations, so they compare only between sites with like neighbours, and to about 0.03 electron. A positive imbalance makes Vzz more positive, but uneven p orbitals, which aren't counted, often outweigh it.", "The gradient at Ir1 and Ir2 is less sure than the known error says.", "The gradient at Ni is less sure than the known error says. In our repeats of gradients over 0.3 × 10²¹ V/m² that passed our other checks, our DFT code's and VASP's sizes differed by over a quarter at 17 of 48 sites of Ni, against 4% of the sites of most other elements.", "At Ni and Rh, a coarser mesh of k-points may change the gradient by up to a quarter, or by 0.04 × 10²¹ V/m² where it is small.", "The remaining notes are on the crystal's structure and ground state.", "The magnetic order is undecided, since the lowest states are too close to rank with confidence."]}, "run_times": {"this_property": ["Our DFT code, r²SCAN single point with electric field gradients (12 atoms, 1,188 k-points, spin-polarised): 3.7 min on 16 vCPUs (Intel Xeon).", "Our DFT code, r²SCAN single point with electric field gradients on a coarser k-mesh as a check (12 atoms, 540 k-points, spin-polarised): 59 s on 16 vCPUs (Intel Xeon).", "Our DFT code, r²SCAN single point (12 atoms, 720 k-points, spin-polarised): 2.6 min on 16 vCPUs (Intel Xeon).", "Together these used 1.9 vCPU-hours."]}}